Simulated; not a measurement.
{"formula": "Zr3NiCuAuAl3", "space_group": "P-6", "property": "Mössbauer parameters", "of": {"nucleus": "197Au"}, "method": {"name": "r²SCAN", "program": "dft", "known_error": "Those of linear gold(I) were 11 to 38% too small, and those of square-planar gold(III) up to 1.9 mm/s off, most of all where the measured one is near zero."}, "notes": ["Spin–orbit coupling is left out, which can move the gradients at and beside Au. In our tests it moved some heavy elements' by next to nothing, and Bi's in Bi₂Se₃ by over half.", "The line was fitted to shifts from −1.47 to +2.45 mm/s, so one outside that range may be further off."], "structure": {"cell": {"a": 6.64, "c": 3.998}, "sites": [["Zr", "3j", 0.0114, 0.4104, 0], ["Ni", "1a", 0, 0, 0], ["Cu", "1d", "1/3", "2/3", 0.5], ["Au", "1f", "2/3", "1/3", 0.5], ["Al", "3k", 0.0048, 0.7628, 0.5]], "relaxed_in": "r²SCAN", "starting_structure": "a calculated one from the Open Quantum Materials Database"}, "values": {"sites": {"Au": {"isomer_shift_mm_per_s": null, "quadrupole_splitting_mm_per_s": -1.14, "Vzz_1e21_V_per_m2": -10.7, "asymmetry": 0, "Vzz_axis": "along c"}}}, "ground_state": {"method": "r²SCAN", "program": "dft", "energy_above_hull_meV_per_atom": 2, "magnetic_order": "none"}, "notes_on_the_results": {"notes": ["The parameters are for atoms at rest. Velocities are for the γ ray of 77.3 keV. The splitting has the sign of eQVzz, for the ground level's tabulated quadrupole moment Q of +547 mb (Stone, IAEA, INDC(NDS)-0833, 2021).", "At Au the isomer shift comes out as +6.13 mm/s.", "By Löwdin's projections in the DFT code, Au's d orbitals hold 9.45 electrons, and dxy + dx²−y² − (dxz + dyz)/2 − dz² is −0.01, with z along the axis of Vzz. These counts move charge from anions to cations, so they compare only between sites with like neighbours, and to about 0.03 electron. A positive imbalance makes Vzz more positive, but uneven p orbitals, which aren't counted, often outweigh it.", "The isomer shift is against a source in Pt, from the density at the nucleus by a straight line that is fitted to the measured shifts of 12 sites. It misses those by nearly a fifth of their range, so the shift isn't given as a value."]}, "run_times": {"this_property": ["r²SCAN single point with electric field gradients (9 atoms, 3,087 k-points): 3.5 min on 4 vCPUs (Intel Xeon).", "r²SCAN single point with electric field gradients on a coarser k-mesh as a check (9 atoms, 1,600 k-points): 2.6 min on 4 vCPUs (Intel Xeon).", "r²SCAN single point (9 atoms, 832 k-points): 51 s on 4 vCPUs (AMD EPYC).", "Together these used 28 vCPU-minutes."]}}